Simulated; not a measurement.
{"formula": "Cd4TeSe2S", "space_group": "I-42m", "property": "point defect", "of": {"defect": "Te vacancy"}, "method": {"name": "DD-RSH-CAM supercell at one k-point, with the atoms held where r²SCAN+rVV10 left them after a search in PBEsol, and corrected for its size", "program": "VASP 6.6.1, with our DFT code for the band gap and the permittivities, and pydefect 0.10.1 for the correction", "known_error": "Seven anion vacancies' levels were 0.2 eV from measured ones on average."}, "notes": ["Charges from +2 to 0 were calculated, in a supercell of 48 atoms whose images lie 11.5 Å apart. There, at one mean-value k-point, away from Γ, VASP relaxed seven defect structures with PBEsol, and then, with r²SCAN+rVV10, the best at each charge that the defect held. A relaxation stops, often at its first step in the second functional, once it is predicted to gain under 4 meV more in the first or 8 meV in the second, and that gain is counted. One that runs out of steps may have up to 50 meV left. The size correction (after Kumagai and Oba) uses a static permittivity of 10.0.", "The remaining notes are on the crystal's structure and ground state.", "Without spin–orbit coupling, a narrow gap in r²SCAN+rVV10 of a compound of Sb, Te, Hg or Tl can be too wide as well as too narrow.", "With spin–orbit coupling a gap in r²SCAN+rVV10 is usually too narrow, so it needn't be nearer the real one than the gap without."], "caution": "Some of these results are doubtful; see the notes after them.", "values": {"host_band_gap_eV": 2.01, "stable_charges": [2, 0], "further_charges_may_be_stable": true, "transition_levels": [{"charges": "+2/0", "above_valence_band_eV": 1.48, "below_conduction_band_eV": 0.52}]}, "structure": {"cell": {"a": 6.148, "c": 12.239}, "sites": [["Cd", "8i", 0.2318, 0.2318, 0.6266], ["Te", "2a", 0, 0, 0], ["Se", "4d", 0, 0.5, 0.25], ["S", "2b", 0, 0, 0.5]], "relaxed_in": "r²SCAN+rVV10", "starting_structure": "a calculated one from the Alexandria database"}, "ground_state": {"method": "r²SCAN+rVV10", "program": "our DFT code", "energy_above_hull_meV_per_atom": 11, "magnetic_order": "none"}, "notes_on_the_results": {"notes": ["VASP then ran DD-RSH-CAM on two of the defect's structures and on the perfect cell, with the atoms held. Those are the states that were stable in r²SCAN or might become so, and the hybrid hasn't tested any other charge. The valence-band top is the perfect cell's highest level, moved by r²SCAN's step from its k-point to the true top, and the gap of 2.0 eV is DD-RSH-CAM's by our DFT code. These values leave out spin–orbit coupling, which narrows the ground state's gap by 0.12 eV. DD-RSH-CAM's share of exact exchange falls from 100% at short range to 15% at long range, which is the inverse of the crystal's electronic permittivity, and is half way between at 0.4 Å.", "As the Fermi level rises through the gap, the defect's charge goes from +2 to 0. (+2/0) lies 1.48 eV above the valence-band top and 0.52 eV below the conduction-band bottom. It takes more than one electron at once (negative U), and there the charge +1 lies 0.46 eV higher by a hydrogen-like estimate. No negative state was found to be stable in the gap.", "Counting from the valence-band top, the study from r²SCAN+rVV10's energies, in HSE06's gap of 1.6 eV, has (+2/0) at 0.99 eV. That puts (+2/0) 0.56 eV below HSE06's conduction-band bottom.", "At a charge of +2, its 4 nearest Cd (at first 2.80 Å away) move about 0.5 Å outwards. At a charge of 0, its 4 nearest Cd (at first 2.80 Å away) move by up to 0.3 Å outwards and 0.8 Å inwards.", "No run was made at a negative charge, since the search stops where PBEsol shows no level of the defect's own for more electrons, so such a state isn't ruled out."]}, "run_times": {"this_property": ["Our DFT code, r²SCAN DFPT permittivity and Born charges with their ground state (8 atoms, 5×5×5 k-mesh, 7×7×7 k-mesh for the density and further k-points of its own for the field's response): 80 s on 16 vCPUs (AMD EPYC).", "Our DFT code, RPA@r²SCAN dielectric matrix at one q-point with its ground state (8 atoms, 4 k-points, 965 empty bands, 150 eV screening cutoff): 26 s on 16 vCPUs (AMD EPYC).", "Our DFT code, DD-RSH-CAM single point (8 atoms, 75 k-points): 50 s on 16 vCPUs (AMD EPYC).", "Our DFT code, r²SCAN single point, 2 runs (8 atoms): 5 s (36 k-points) and 15 s (200 k-points) on 4 vCPUs (AMD EPYC).", "Our DFT code, r²SCAN single point with band energies, 2 runs (8 atoms, 36 k-points): 4 s (bands at 3 k-points) and 19 s (bands at 49 k-points) on 4 vCPUs.", "Our DFT code, HSE06 single point (8 atoms, 75 k-points): 49 s on 16 vCPUs (AMD EPYC).", "Our DFT code, r²SCAN single point with band energies (8 atoms, 75 k-points, bands at 4 k-points): 10 s on 4 vCPUs (AMD EPYC).", "Our DFT code, r²SCAN DFPT Γ-point phonons, permittivity and Born charges with their ground state (8 atoms, 5×5×5 k-mesh, 7×7×7 k-mesh for the density and further k-points of its own for the field's response): 66 s on 16 vCPUs (AMD EPYC).", "pydefect, finite-size charge corrections, 6 runs: 2 to 3 s each on 4 vCPUs (AMD EPYC), summing to 14 s.", "Its runs, timed or not, include those on the perfect crystal, and the semilocal search for the defect's structures."]}}